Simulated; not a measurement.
{"formula": "Sr2ZnGe2Si", "space_group": "P6_3/mmc", "property": "relaxed structure and formation energy", "method": {"name": "r²SCAN", "program": "dft", "known_error": "On alloys and other crystals with few anions or none in our tests, it missed measured formation enthalpies by 0.05 eV per atom and volumes by 1.5% on average. Its competing phases and elements may have used any of our builds. Put on one zero, their energies agreed within 0.13 meV per atom in nine of ten, but about one magnetic run in fifty ended in another state."}, "notes": ["A learned potential took the relaxation's first steps, and DFT finished it. No distortion of lower symmetry was looked for, except any that an order of spins or orbitals brings, so the crystal may be unstable against one.", "The hull is built from a list of measured and predicted phases of these elements, in the same method. Most of those were relaxed by a learned potential and then loosely by DFT, which in a few left the potential's cell as it was.", "Our list of phases has no other structure of this formula, so none was compared."], "caution": "Some of these results are doubtful; see the notes after them.", "structure": {"cell": {"a": 4.223, "c": 19.03}, "sites": [["Sr", "4e", 0, 0, 0.132], ["Zn", "2c", "1/3", "2/3", 0.25], ["Ge", "4f", "1/3", "2/3", 0.0251], ["Si", "2d", "1/3", "2/3", 0.75]], "relaxed_in": "r²SCAN", "before_relaxation": {"source": "a calculated one, made by putting other elements into a structure from the Materials Project or the Crystallography Open Database and relaxing it with the learned potential PET-OMat", "space_group": "P6_3/mmc", "cell": {"a": 4.276, "c": 18.923}, "sites": [["Sr", "4e", 0, 0, 0.1325], ["Zn", "2c", "1/3", "2/3", 0.25], ["Ge", "4f", "1/3", "2/3", 0.0244], ["Si", "2d", "1/3", "2/3", 0.75]]}}, "values": {"formation_energy_eV_per_atom": -0.551, "energy_above_hull_meV_per_atom": 21, "cohesive_energy_eV_per_atom": 3.47, "band_gap_eV": 0.0, "states_at_fermi_level_per_eV_per_atom": 0.08, "unenhanced_sommerfeld_coefficient_mJ_per_K2_per_mol_of_atoms": 0.19, "density_g_per_cm3": 4.68, "volume_Å3_per_atom": 24.49, "magnetic_order": "none", "dimensions_of_bonding": 3, "is_polar": false, "nearest_neighbours_Å": {"Zn–Si": 2.44, "Ge–Ge": 2.62, "Sr–Ge": 3.18}, "neighbours": {"Sr": "3 Ge at 3.18 Å, 3 Zn at 3.32 Å and 3 Si at 3.32 Å", "Zn": "3 Si at 2.44 Å and 6 Sr at 3.32 Å", "Ge": "3 Ge at 2.62 Å and 3 Sr at 3.18 Å", "Si": "3 Zn at 2.44 Å and 6 Sr at 3.32 Å"}, "lowest_mixture_of_other_formulas": [{"formula": "Sr3Zn2Ge4", "space_group": "C2/m", "share_of_atoms": 0.5, "formation_energy_eV_per_atom": -0.615, "structure_is_from": "Alexandria"}, {"formula": "Sr2ZnSi3", "space_group": "Fmmm", "share_of_atoms": 0.333, "formation_energy_eV_per_atom": -0.507, "structure_is_from": "Alexandria"}, {"formula": "SrGe2", "space_group": "P-3m1", "share_of_atoms": 0.167, "formation_energy_eV_per_atom": -0.572, "structure_is_from": "the Materials Project"}], "energy_above_that_mixture_meV_per_atom": 21}, "notes_on_the_results": {"notes": ["The states at the Fermi level are averaged over about 0.1 eV. Its bands overlap so little that this average may be what gives it most of them, so they and the Sommerfeld coefficient are only rough.", "The formation energy is relative to fcc Sr (ferromagnetic in r²SCAN, unlike the real metal; the moments lower that metal by about 8 meV per Sr atom), hcp Zn, diamond Ge and diamond Si.", "No moments survive from a start with parallel spins.", "It has no gap, as the valence and conduction bands overlap, by at least 0.19 eV.", "Its bands, in r²SCAN, touch or overlap only slightly, and that functional can close a real gap."]}, "run_times": {"relaxation_and_ground_state": ["The learned potential PET-MAD, first guess at the structure, which DFT may not use (12 atoms): 17 s on 4 vCPUs (AMD EPYC).", "r²SCAN single point, 4 runs (12 atoms): from 10 s (162 k-points, light settings) to 20 s (432 k-points) on 4 vCPUs (AMD EPYC), summing to 65 s.", "r²SCAN relaxation (12 atoms, 162 k-points, 5 steps): 16 s on 16 vCPUs (Intel Xeon).", "r²SCAN single point with band energies, 2 runs (12 atoms, 162 k-points): 11 s (bands at 96 k-points) and 14 s (bands at 245 k-points) on 16 vCPUs (AMD EPYC).", "r²SCAN single point with band energies, 2 runs (12 atoms, 162 k-points): 17 s (bands at 29 k-points) and 22 s (bands at 45 k-points) on 4 vCPUs (AMD EPYC).", "Together these used 19 vCPU-minutes."]}}